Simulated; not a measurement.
{"series": "Adatoms on Al(111) with Ti in a quarter of its top layer", "what_changes": "the adatom", "about": "These values are gathered from the members' own records, and the series may have further members that aren't given here. A pair of members is compared in the methods that have both. The methods disagree on it if two put it in opposite orders, each by more than any stated margin, and it's otherwise too close to tell if one is within that margin. Signs are counted likewise. A percentage is null where the mean size is within the margin. Agreement between methods doesn't show that they're right.", "quantities": [{"quantity": "barrier for hopping, in the easiest direction, in eV", "methods_and_checks": ["Plane-wave PAW in the DFT code. Sites and paths were searched on a learned potential that was corrected to each member's first method, and were converged in every semilocal one, while any hybrid's values are single points. A barrier for hopping is the highest saddle on the lowest route that was found from the adatom's lowest site to a copy of it, less that site's energy. On flat faces, mostly of metals, r²SCAN+rVV10's barriers have a median error of 26% against 87 measurements, which misses our mark of 20%. No strained, capped, alloyed or partly covered metal was among them."], "members": [{"member": "Al", "r²SCAN+rVV10": 0.068, "PBEsol": 0.04, "RPBE": 0.072}, {"member": "Co", "note": "Its own record lists a doubt, and the adatom is only metastable on the surface. A rearranged structure has an adsorption energy of -4.43 eV in r²SCAN+rVV10.", "r²SCAN+rVV10": 0.238, "PBEsol": 0.66, "RPBE": 0.437}, {"member": "Cu", "note": "Its own record lists a doubt, and the adatom is only metastable on the surface. A rearranged structure has an adsorption energy of -3.21 eV in r²SCAN+rVV10.", "r²SCAN+rVV10": 0.188, "PBEsol": 0.196, "RPBE": 0.171}, {"member": "Mo", "r²SCAN+rVV10": 0.385, "PBEsol": 0.989, "RPBE": 0.752}, {"member": "W", "note": "Its own record lists a doubt.", "r²SCAN+rVV10": 0.851, "PBEsol": 1.04, "RPBE": 0.989}], "agreement": {"margin": 0.02, "all methods": {"on_each_member's_sign": {"agree": 5, "disagree": 0}, "on_each_pair's_order": {"agree": 10, "disagree": 0}}, "PBEsol against r²SCAN+rVV10": {"on_each_member's_sign": {"agree": 5, "disagree": 0}, "on_each_pair's_order": {"agree": 10, "disagree": 0}, "mean_difference": 0.239, "mean_absolute_difference_as_percent_of_the_mean_size": 72.3, "mean_absolute_difference_in_changes_between_members_as_percent_of_their_mean_size": 95.2}, "RPBE against r²SCAN+rVV10": {"on_each_member's_sign": {"agree": 5, "disagree": 0}, "on_each_pair's_order": {"agree": 10, "disagree": 0}, "mean_difference": 0.138, "mean_absolute_difference_as_percent_of_the_mean_size": 41.9, "mean_absolute_difference_in_changes_between_members_as_percent_of_their_mean_size": 54.6}}}, {"quantity": "adsorption energy, in eV", "methods_and_checks": ["Plane-wave PAW in the DFT code. Sites and paths were searched on a learned potential that was corrected to each member's first method, and were converged in every semilocal one, while any hybrid's values are single points. An adsorption energy is from the clean slab and the free atom, and is negative where the atom binds. Against 26 measured adsorption energies of metal atoms, nearly all on metals, r²SCAN+rVV10's median error is 26% (0.53 eV; always guessing the measured median gives 15%), and it binds too strongly in 21. That misses our mark of 10%."], "members": [{"member": "Al", "r²SCAN+rVV10": -2.682, "PBEsol": -2.757, "RPBE": -2.252}, {"member": "Co", "note": "Its own record lists a doubt, and the adatom is only metastable on the surface. A rearranged structure has an adsorption energy of -4.43 eV in r²SCAN+rVV10.", "r²SCAN+rVV10": -3.18, "PBEsol": -4.394, "RPBE": -3.106}, {"member": "Cu", "note": "Its own record lists a doubt, and the adatom is only metastable on the surface. A rearranged structure has an adsorption energy of -3.21 eV in r²SCAN+rVV10.", "r²SCAN+rVV10": -3.052, "PBEsol": -3.115, "RPBE": -2.38}, {"member": "Mo", "r²SCAN+rVV10": -2.552, "PBEsol": -3.846, "RPBE": -2.709}, {"member": "W", "note": "Its own record lists a doubt.", "r²SCAN+rVV10": -3.811, "PBEsol": -4.88, "RPBE": -3.728}], "agreement": {"margin": 0.02, "all methods": {"on_each_member's_sign": {"agree": 5, "disagree": 0}, "on_each_pair's_order": {"agree": 8, "disagree": 2}}, "PBEsol against r²SCAN+rVV10": {"on_each_member's_sign": {"agree": 5, "disagree": 0}, "on_each_pair's_order": {"agree": 8, "disagree": 2}, "mean_difference": -0.743, "mean_absolute_difference_as_percent_of_the_mean_size": 24.3, "mean_absolute_difference_in_changes_between_members_as_percent_of_their_mean_size": 119.4}, "RPBE against r²SCAN+rVV10": {"on_each_member's_sign": {"agree": 5, "disagree": 0}, "on_each_pair's_order": {"agree": 8, "disagree": 2}, "mean_difference": 0.22, "mean_absolute_difference_as_percent_of_the_mean_size": 9.3, "mean_absolute_difference_in_changes_between_members_as_percent_of_their_mean_size": 66.8}}}, {"quantity": "barrier for exchange with a surface atom, in eV", "methods_and_checks": ["Plane-wave PAW in the DFT code. Sites and paths were searched on a learned potential that was corrected to each member's first method, and were converged in every semilocal one, while any hybrid's values are single points. In an exchange the adatom takes a surface atom's place, and that atom becomes the adatom. On flat faces, mostly of metals, r²SCAN+rVV10's barriers have a median error of 26% against 87 measurements, which misses our mark of 20%. No strained, capped, alloyed or partly covered metal was among them."], "members": [{"member": "Mo", "PBEsol": 0.717}, {"member": "W", "note": "Its own record lists a doubt.", "r²SCAN+rVV10": 1.134, "RPBE": 1.101}]}]}